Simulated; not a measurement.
{"material": "amorphous La₅₀Hf₄₀Bi₁₀ oxide", "nominal_atomic_percent": {"Bi": 3.7, "Hf": 14.81, "La": 18.52, "O": 62.96}, "how_its_cells_were_made": "The learned potential PET-MAD-S 1.6 cooled 6 melts of about 99 atoms (starting temperature 4400 to 4500 K) at 97 to 99 K/ps, with its pressure corrected to DFT's, to 45% of their starting temperature, and then to 300 K in a few ps. VASP, in r²SCAN+rVV10 without spin, then relaxed each glass's atoms and volume at 0 K. Springs kept the hot anions from pairing. So fast a quench leaves more disorder than a real glass has, and the composition may really crystallise or unmix.", "cell": "Number 2 of 6. One cell's values scatter about the glass's.", "atoms_in_the_cell": {"Bi": 3, "Hf": 15, "La": 19, "O": 63}, "structure": {"method": "A learned potential's quench, last relaxed in r²SCAN+rVV10 by our DFT code.", "cubic_cell_side_angstrom": 11.455, "positions_angstrom": {"Bi": [[2.3, 6.31, 1.9], [2.99, 0.51, 1.74], [6.17, 6.97, 2.44]], "Hf": [[10.28, 10.21, 6.0], [10.06, 0.6, 8.59], [1.34, 3.03, 8.08], [8.24, 2.28, 11.16], [1.91, 3.67, 4.29], [3.8, 8.71, 0.35], [8.59, 8.55, 9.14], [10.7, 11.04, 0.2], [8.15, 4.2, 2.74], [3.8, 2.9, 9.77], [4.76, 4.69, 6.36], [4.97, 7.71, 6.92], [7.01, 3.14, 8.07], [8.53, 9.9, 3.56], [10.79, 5.52, 3.76]], "La": [[10.07, 3.03, 6.16], [0.96, 9.32, 3.34], [3.97, 1.55, 6.61], [0.35, 3.58, 0.51], [2.82, 5.94, 9.19], [2.4, 10.07, 7.9], [10.04, 5.18, 9.18], [4.63, 9.89, 4.09], [5.03, 11.38, 10.04], [7.3, 10.23, 0.6], [10.19, 1.37, 3.1], [4.63, 3.48, 1.59], [0.52, 8.39, 10.41], [8.28, 6.66, 6.12], [6.23, 6.03, 10.12], [6.59, 1.52, 4.04], [9.48, 6.93, 0.98], [6.9, 10.59, 6.99], [0.98, 6.91, 6.48]], "O": [[3.88, 1.73, 11.34], [7.29, 5.59, 1.29], [11.37, 1.27, 1.11], [6.72, 0.98, 11.45], [4.55, 1.42, 2.76], [11.33, 3.42, 3.95], [9.3, 0.68, 10.53], [9.61, 9.16, 10.96], [10.13, 4.76, 1.96], [4.46, 10.45, 1.16], [1.38, 2.72, 6.08], [4.63, 7.43, 8.94], [0.53, 9.24, 5.99], [6.74, 10.64, 3.03], [4.4, 4.54, 10.72], [9.91, 3.49, 10.85], [1.62, 7.92, 8.48], [10.79, 0.58, 6.64], [8.41, 6.81, 10.25], [11.28, 6.2, 10.99], [3.41, 3.77, 7.84], [7.05, 9.94, 9.71], [1.85, 3.6, 10.08], [5.36, 0.19, 5.41], [8.38, 11.39, 5.05], [6.29, 3.76, 3.15], [3.04, 8.3, 2.31], [4.3, 5.78, 2.07], [5.86, 6.24, 5.71], [0.6, 9.76, 0.99], [8.56, 4.35, 7.38], [5.86, 4.88, 8.09], [4.6, 10.81, 7.86], [0.01, 10.9, 9.7], [3.77, 3.58, 4.97], [8.05, 8.39, 2.23], [9.99, 7.45, 8.12], [0.78, 5.04, 8.01], [2.53, 1.38, 8.54], [11.23, 7.26, 2.86], [1.49, 5.61, 4.28], [3.45, 6.22, 6.8], [7.12, 7.93, 7.84], [5.99, 2.9, 6.28], [5.34, 1.96, 8.77], [2.54, 10.97, 3.67], [8.27, 1.5, 7.96], [2.54, 7.17, 11.34], [3.45, 8.84, 6.16], [10.58, 10.61, 3.97], [9.27, 10.2, 7.87], [5.66, 7.94, 0.52], [7.31, 3.66, 10.04], [8.68, 2.9, 4.27], [10.91, 2.5, 8.44], [9.27, 10.93, 1.78], [10.52, 5.6, 5.74], [8.69, 5.84, 3.82], [6.09, 8.93, 5.61], [9.03, 8.75, 5.19], [2.27, 3.44, 2.31], [3.11, 9.76, 10.27], [8.46, 2.47, 1.68]]}}, "density": {"method": "The volume that VASP's r²SCAN+rVV10 gave after the learned potential's quench.", "known_error": "It was 4% from the measured density (root mean square) in 45 oxide glasses and dense films.", "g_per_cm3": 7.68}, "thermal_conductivity": {"method": "Calculated by the harmonic theory of Allen and Feldman, in r²SCAN+rVV10 without spin, by our plane-wave PAW DFT code. That relaxed the cell's atoms again at its volume, to 0.003 eV/Å, and found its force constants by perturbation theory, at 500 eV and Γ. They were interpolated to 4×4×4 wavevectors, with the long-ranged forces of the Born charges. A mode's diffusivity sums its couplings to the others by the heat flux, and we gave that sum's delta function a Gaussian's standard deviation of 0.91 meV, which is four spacings of the lower half of the modes. The modes have Bose–Einstein statistics, and the structure is frozen at every temperature. Anharmonicity, the long free paths of sound waves, any electrons' heat and a film's interfaces are left out.", "known_error": "It usually reads low, and it failed its check on films. For about 55 bulk oxide glasses at room temperature, it gave a median 0.8 of the measured value, and 0.65 to 1.1 for eight in ten. About a quarter of those were measured as diffusivities, which we multiplied by our own heat capacities. For 19 oxide and nitride films the median was 0.8 too, but that range was 0.5 to 1.6, and it predicted the changes between one laboratory's films no better than assuming none. In–Zn and In–Ga–Zn oxides read 0.45 to 0.75, and no oxide of Hf or Zr could be checked. Other temperatures are nearly unchecked, and the cold values can be much lower still, as Si₃N₄'s was at 100 K.", "at_300_k_w_per_m_k": 0.717, "along_x_y_and_z_at_300_k_w_per_m_k": [0.7, 0.715, 0.736], "by_temperature_w_per_m_k": {"100 K": 0.392, "150 K": 0.522, "200 K": 0.613, "250 K": 0.675, "300 K": 0.717, "400 K": 0.767, "500 K": 0.793, "600 K": 0.809}}, "dielectric_response": {"method": "Perturbation theory in r²SCAN+rVV10 by our DFT code, on a shifted 2×2×2 mesh, with the ions' part from the harmonic modes at Γ. One soft mode can dominate that part in a cell.", "known_error": "These weren't themselves checked against measurements. In 356 oxide cells both constants were a median 2% above those of a method in VASP, whose static constant erred by about 25% against measured oxides. That one was 1.6 to 1.8 times too high for five of nine films with much La or Zr, and only 0.4 to 0.6 of the four highest measured constants, those of Nb₂O₅, SrTa₂O₆, LaLuO₃ and a bismuth borate.", "electronic_dielectric_constant": 4.39, "static_dielectric_constant": 23.9, "mean_born_charges_e": {"Bi": 3.88, "Hf": 4.79, "La": 4.2, "O": -2.59}}, "run_times": ["r²SCAN+rVV10 relaxation, perturbation theory with a field and Allen–Feldman sums in our DFT code (100 atoms): 838 s on 16 vCPUs (AMD EPYC)."]}